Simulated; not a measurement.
{"formula": "BaSi", "space_group": "Cmcm", "property": "optical response and colour of a metal", "method": {"name": "r²SCAN", "program": "dft", "known_error": "In our tests on 21 metals, its reflectance near 633 nm missed the measured one by 4 percentage points in the median, but by 19 to 28 in copper, TiN and AuAl₂, and in an earlier test by 38 in VN."}, "notes": ["The spectrum is that of independent particles, without local fields or spin–orbit coupling. The free electrons' damping isn't calculated, but taken as 0.1 eV. The transitions between bands are smeared by 0.1 eV, and their lifetimes, which would smooth peaks and dips, are left out.", "A reflectance is a flat surface's at normal incidence, and the colour is that of its mirror reflection in daylight. They and ε are means over polarisations. The film is free-standing and has that mean ε, and the sunlight is AM1.5G. The sphere is far smaller than the wavelength, and a value for a range is a mean over photon energy. The dip is the lowest clear local minimum from 390 to 750 nm, and its place is only rough.", "The lowest plasmon is taken as the first energy at which ε₁ rises through zero with an ε₂ under 2, or under 5 if that zero is sharp. The strongest peak of energy loss can lie far higher. Over 8 eV ε₁ often grazes zero, so the plasmon can be many eV wide, and another zero could have counted. Its energy hasn't been tested against measurement."], "caution": "The crystal's structure or ground state is in some doubt; see the notes after the results.", "values": {"unscreened_plasma_energy_of_free_electrons_eV": 1.74, "least_unscreened_plasma_energy_over_polarisations_eV": 1.11, "polarisation_of_plasmon_and_onset": "along c", "lowest_plasmon_eV": 10.42, "interband_onset_eV": null, "reflectance_percent": {"450 nm": 41, "550 nm": 37, "633 nm": 41, "650 nm": 41}, "permittivity_at_633_nm": {"ε1": 7.3, "ε2": 12}, "dip_in_reflectance": {"wavelength_nm": 520, "reflectance_percent": 34}, "interband_ε2": {"0.5 eV": 11, "0.75 eV": 11, "1 eV": 18, "1.25 eV": 11, "1.5 eV": 9.5, "2 eV": 12, "3 eV": 13, "5 eV": 6.4}, "colour_CIELAB": {"L*": 68, "a*": 7, "b*": -3, "C*": 7}, "sunlight_absorbed_by_an_opaque_piece_percent": 59, "daylight_through_a_10_nm_film_percent": 38, "width_of_hyperbolic_range_eV": 0.0, "absorption_of_a_small_sphere_in_water_um2_per_um3": {"400 to 700 nm": 12, "700 to 1350 nm": 4.8}, "mean_interband_ε2_from_800_to_2500_nm": 12}, "structure": {"cell": {"a": 5.063, "b": 12.053, "c": 4.146}, "sites": [["Ba", "4c", 0, 0.1392, 0.25], ["Si", "4c", 0, 0.4425, 0.25]], "relaxed_in": "r²SCAN", "starting_structure": "a measured one from the Crystallography Open Database"}, "ground_state": {"method": "r²SCAN", "program": "dft", "energy_above_hull_meV_per_atom": 0, "magnetic_order": "none"}, "notes_on_the_results": {"notes": ["The free electrons' plasma energy is 1.74 eV (1.3 along a, 1.1 along b and 2.5 along c). The plasmon is given for light polarised along c, where the crystal conducts best. That polarisation's ε₁ first rises through zero at 0.43 eV, but with an ε₂ of 24 that is too damped to count as a plasmon. The lowest zero that is sharp, or has little loss, is the plasmon at 10.42 eV.", "Up to 8 eV, the mean ε₂ of the transitions between bands has local peaks of 19 at 1.0 eV, 13 at 1.8 eV and 14 at 3.2 eV. For light polarised along c, the ε₂ of the transitions between bands is already over 1 at 0.3 eV, the lowest energy that is looked at, so no onset is given. A clear window, in which it stays under 1 just above the plasmon, is looked for only where the plasmon lies under 5 eV.", "At 633 nm, by axis, ε is 6.7 + 10i along a, 13 + 8.9i along b and 2.2 + 16i along c. Depending on the polarisation, it reflects 37% along a, 38% along b and 48% along c, a contrast of 11 points.", "Between 0.5 and 5 eV, a small sphere of it in water absorbs with its most prominent peak at 2.24 eV, where its cross-section for each volume is 14 μm² per μm³ and ε is 1.7 + 7.9i for the polarisation that absorbs most. By 5 eV that cross-section has risen further, to 82. The sphere's plasmon needs ε₁ near −3.5 and a small ε₂.", "From 3.21 eV to 4.47 eV, ε₁ is negative for one polarisation and positive for another, and that is the widest of several such stretches. But to count as hyperbolic it has to be larger in size than ε₂ in both, and no such range is 0.05 eV wide. Within that stretch it comes nearest at 3.40 eV, where ε is 2.8 + 12i along a, 4.1 + 13i along b and −4.6 + 15i along c.", "The remaining notes are on the crystal's structure and ground state.", "Learned potentials relaxed some other structures of this formula and put them higher, and DFT didn't calculate them, so one may still be lower."]}, "run_times": {"this_property": ["r²SCAN single point with independent-particle optics (4 atoms, 504 k-points, 45 empty bands): 7.8 min on 4 vCPUs (AMD EPYC)."]}}